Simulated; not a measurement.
{"formula": "Ba4Pt3Au", "space_group": "Pmm2", "property": "plasma frequency and Fermi velocity", "method": {"name": "r²SCAN", "program": "The DFT code and BoltzTraP2 26.3.1", "known_error": "In our tests on 28 metals, its plasma frequencies missed the measured ones by 13% in the median and were mostly too high, most of all in the magnets Fe and FeSn, at 1.7 and 2.6 times the measured."}, "notes": ["BoltzTraP2 interpolated the bands from 158 irreducible k-points. The sums over the Fermi surface are at 300 K, without spin–orbit coupling. The plasma frequency is Drude's, unscreened. All electrons are taken to have one mean free path λ, which isn't calculated. Correlations that make electrons heavier are left out."], "structure": {"cell": {"a": 4.381, "b": 4.745, "c": 11.753}, "sites": [["Ba", "1a", 0, 0, 0], ["Ba", "1b", 0, 0.5, 0.2876], ["Ba", "1c", 0.5, 0, 0.5054], ["Ba", "1d", 0.5, 0.5, 0.7679], ["Pt", "1a", 0, 0, 0.7206], ["Pt", "1b", 0, 0.5, 0.5609], ["Pt", "1c", 0.5, 0, 0.2138], ["Au", "1d", 0.5, 0.5, 0.0684]], "relaxed_in": "r²SCAN", "starting_structure": "a calculated one from the Alexandria database"}, "values": {"plasma_frequency_eV": 3.0, "rms_fermi_velocity_1e5_m_per_s": 5.91, "resistivity_times_mean_free_path_1e-16_ohm_m2": 34.0, "lowest_plasma_frequency_eV": 2.39, "highest_plasma_frequency_eV": 3.45, "resistivity_times_mean_free_path_along_best_axis_1e-16_ohm_m2": 27.6, "resistivity_times_mean_free_path_along_worst_axis_1e-16_ohm_m2": 48.3}, "ground_state": {"method": "r²SCAN", "program": "dft", "energy_above_hull_meV_per_atom": 22, "magnetic_order": "none"}, "notes_on_the_results": {"notes": ["The plasma frequency is 3.45 eV along b, 3.06 along a and 2.39 along c, with a root mean square of 3.00. On their own k-mesh, these sums have 0.30 states per eV and atom at the Fermi level.", "The resistivity times λ is 27.6 × 10⁻¹⁶ Ω m² along b, 32.1 along a and 48.3 along c, with a harmonic mean of 34.0."]}, "run_times": {"this_property": ["r²SCAN single point with band energies (8 atoms, 196 k-points, bands at 64 k-points): 38 s on 4 vCPUs (AMD EPYC).", "r²SCAN single point with band energies, 2 runs (8 atoms, 196 k-points): 18 s (bands at 158 k-points) and 35 s (bands at 320 k-points) on 16 vCPUs (AMD EPYC).", "BoltzTraP2, band interpolation and Boltzmann transport, 2 runs (8 atoms, 5 bands): 3 s (64 irreducible k-points) and 3 s (158 irreducible k-points) on 4 vCPUs (Intel Xeon).", "Together these used 17 vCPU-minutes."]}}